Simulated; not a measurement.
{"material": "amorphous Si₅₁Al₃₉Zr₁₀ oxynitride with 39% N", "nominal_atomic_percent": {"Al": 15.54, "N": 23.46, "O": 36.7, "Si": 20.32, "Zr": 3.98}, "how_its_cells_were_made": "The learned potential PET-MAD-S 1.6 cooled 6 melts of about 100 atoms (starting temperature 3900 to 4200 K) at 86 to 92 K/ps, with its pressure corrected to DFT's, to 45% of their starting temperature, and then to 300 K in a few ps. VASP, in r²SCAN+rVV10 without spin, then relaxed each glass's atoms and volume at 0 K. Springs kept the hot anions from pairing. So fast a quench leaves more disorder than a real glass has, and the composition may really crystallise or unmix.", "cell": "Number 1 of 6. One cell's values scatter about the glass's.", "atoms_in_the_cell": {"Al": 15, "N": 23, "O": 36, "Si": 20, "Zr": 4}, "structure": {"method": "A learned potential's quench, last relaxed in r²SCAN+rVV10 by our DFT code.", "cubic_cell_side_angstrom": 10.503, "positions_angstrom": {"Al": [[2.1, 2.43, 0.26], [7.99, 6.56, 5.45], [5.7, 9.82, 5.81], [9.08, 9.45, 9.27], [9.37, 0.17, 1.85], [0.16, 6.2, 4.07], [6.07, 4.17, 3.11], [9.82, 8.06, 6.96], [0.34, 9.29, 4.21], [0.98, 3.14, 7.33], [6.67, 8.21, 0.17], [6.48, 4.09, 7.37], [8.95, 3.72, 3.74], [4.58, 2.44, 1.42], [2.34, 0.09, 8.9]], "N": [[5.57, 3.38, 4.91], [10.24, 8.16, 8.79], [2.92, 4.28, 4.04], [6.7, 0.49, 4.6], [7.43, 7.47, 3.94], [7.8, 1.04, 1.82], [5.03, 3.26, 8.14], [1.92, 10.4, 7.1], [4.1, 0.51, 8.22], [4.93, 5.73, 3.79], [2.72, 2.53, 6.75], [4.16, 5.56, 9.82], [9.97, 6.62, 5.81], [4.66, 4.24, 1.77], [10.04, 9.63, 5.85], [5.23, 1.55, 2.85], [0.9, 4.33, 5.89], [1.19, 1.53, 9.49], [9.9, 4.22, 7.93], [9.55, 0.38, 8.19], [7.74, 3.84, 2.34], [1.99, 6.71, 9.73], [8.91, 2.53, 10.12]], "O": [[4.35, 0.76, 5.53], [7.77, 2.79, 7.35], [9.44, 9.27, 3.01], [5.14, 9.07, 9.92], [2.22, 9.16, 9.85], [0.03, 1.8, 6.5], [3.99, 5.03, 6.5], [2.3, 4.28, 8.38], [2.39, 6.07, 2.15], [6.24, 2.92, 0.44], [8.01, 7.79, 6.96], [8.56, 4.74, 5.26], [5.61, 7.0, 1.1], [2.62, 1.82, 1.85], [1.92, 4.13, 0.38], [3.87, 2.11, 10.31], [6.6, 5.86, 6.77], [1.22, 7.68, 3.76], [0.09, 1.39, 2.07], [6.64, 0.08, 7.13], [0.18, 4.4, 3.5], [7.32, 4.48, 9.0], [1.43, 2.12, 4.21], [8.12, 8.05, 1.15], [3.34, 8.31, 1.91], [7.38, 9.27, 9.34], [9.59, 6.58, 2.8], [5.58, 8.49, 7.5], [6.19, 0.93, 9.46], [0.76, 8.05, 1.1], [8.83, 2.2, 4.57], [4.85, 8.65, 4.87], [1.58, 10.21, 3.42], [9.72, 10.4, 0.14], [6.67, 6.87, 9.31], [6.13, 9.47, 2.24]], "Si": [[1.89, 7.65, 2.22], [6.55, 0.43, 2.79], [1.4, 3.7, 4.45], [10.02, 1.25, 9.64], [7.73, 2.58, 1.08], [8.57, 7.8, 2.68], [3.22, 0.94, 6.76], [8.59, 3.51, 8.71], [6.65, 7.26, 7.74], [1.48, 1.22, 2.88], [2.5, 5.15, 9.78], [5.95, 9.97, 8.62], [9.94, 4.96, 6.38], [4.33, 4.61, 4.98], [3.57, 3.77, 7.46], [0.29, 0.25, 6.92], [4.92, 1.81, 9.04], [5.38, 1.7, 4.53], [3.59, 5.13, 2.73], [0.98, 7.99, 9.91]], "Zr": [[5.88, 5.09, 0.06], [5.49, 7.81, 3.29], [3.81, 7.65, 10.45], [8.33, 1.16, 6.11]]}}, "density": {"method": "The volume that VASP's r²SCAN+rVV10 gave after the learned potential's quench.", "known_error": "It was 4% from the measured density (root mean square) in 45 oxide glasses and dense films.", "g_per_cm3": 3.2}, "thermal_conductivity": {"method": "Calculated by the harmonic theory of Allen and Feldman, in r²SCAN+rVV10 without spin, by our plane-wave PAW DFT code. That relaxed the cell's atoms again at its volume, to 0.003 eV/Å, and found its force constants by perturbation theory, at 500 eV and Γ. They were interpolated to 4×4×4 wavevectors, with the long-ranged forces of the Born charges. A mode's diffusivity sums its couplings to the others by the heat flux, and we gave that sum's delta function a Gaussian's standard deviation of 1.6 meV, which is four spacings of the lower half of the modes. The modes have Bose–Einstein statistics, and the structure is frozen at every temperature. Anharmonicity, the long free paths of sound waves, any electrons' heat and a film's interfaces are left out.", "known_error": "It usually reads low, and it failed its check on films. For about 55 bulk oxide glasses at room temperature, it gave a median 0.8 of the measured value, and 0.65 to 1.1 for eight in ten. About a quarter of those were measured as diffusivities, which we multiplied by our own heat capacities. For 19 oxide and nitride films the median was 0.8 too, but that range was 0.5 to 1.6, and it predicted the changes between one laboratory's films no better than assuming none. In–Zn and In–Ga–Zn oxides read 0.45 to 0.75, and no oxide of Hf or Zr could be checked. Other temperatures are nearly unchecked, and the cold values can be much lower still, as Si₃N₄'s was at 100 K.", "at_300_k_w_per_m_k": 1.08, "along_x_y_and_z_at_300_k_w_per_m_k": [1.02, 1.07, 1.16], "by_temperature_w_per_m_k": {"100 K": 0.439, "150 K": 0.672, "200 K": 0.85, "250 K": 0.983, "300 K": 1.08, "400 K": 1.22, "500 K": 1.3, "600 K": 1.35}}, "dielectric_response": {"method": "Perturbation theory in r²SCAN+rVV10 by our DFT code, on a shifted 2×2×2 mesh, with the ions' part from the harmonic modes at Γ. One soft mode can dominate that part in a cell.", "known_error": "These weren't themselves checked against measurements. In 356 oxide cells both constants were a median 2% above those of a method in VASP, whose static constant erred by about 25% against measured oxides. That one was 1.6 to 1.8 times too high for five of nine films with much La or Zr, and only 0.4 to 0.6 of the four highest measured constants, those of Nb₂O₅, SrTa₂O₆, LaLuO₃ and a bismuth borate.", "electronic_dielectric_constant": 3.4, "static_dielectric_constant": 9.88, "mean_born_charges_e": {"Al": 2.81, "N": -2.29, "O": -1.97, "Si": 3.19, "Zr": 4.33}}, "run_times": ["r²SCAN+rVV10 relaxation, perturbation theory with a field and Allen–Feldman sums in our DFT code (98 atoms): 341 s on 16 vCPUs (AMD EPYC)."]}